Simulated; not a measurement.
{"formula": "La2NiGa3", "space_group": "Fmmm", "property": "electric field gradients and quadrupole couplings", "method": {"name": "r²SCAN", "program": "our DFT code", "known_error": "In our tests on 74 crystals, 83 quadrupole couplings of various elements lay typically 10% from the measured ones, and within 25% four times in five, though small ones can be far off."}, "notes": ["The gradients are for atoms at rest. Vzz is the tensor's principal value of largest size. A coupling is the size of eQVzz/h, for the isotope's tabulated quadrupole moment Q (Stone, IAEA, INDC(NDS)-0833, 2021). A site's number counts its element's sites in the structure's order.", "The gradient at Ni is less sure than the known error says. In our repeats of gradients over 0.3 × 10²¹ V/m² that passed our other checks, our DFT code's and VASP's sizes differed by over a quarter at 17 of 48 sites of Ni and 12 of 44 of Ir, against 4% of all others."], "caution": "Some of these results are doubtful; see the notes after them.", "structure": {"cell": {"a": 8.665, "b": 8.599, "c": 14.747}, "sites": [["La", "8f", 0.25, 0.25, 0.25], ["La", "8g", 0.2379, 0, 0], ["Ni", "8i", 0, 0, 0.1652], ["Ga", "8i", 0, 0, 0.3289], ["Ga", "16m", 0, 0.2471, 0.0857]], "relaxed_in": "r²SCAN", "starting_structure": "a calculated one from the Alexandria database"}, "values": {"sites": {"La1": {"Vzz_1e21_V_per_m2": -6.35, "asymmetry": 0.59, "isotope": "139La", "quadrupole_coupling_size_MHz": 31.6, "highest_NQR_line_MHz": 6.53}, "La2": {"Vzz_1e21_V_per_m2": 4.68, "asymmetry": 0.37, "isotope": "139La", "quadrupole_coupling_size_MHz": 23.3, "highest_NQR_line_MHz": 4.92}, "Ni": {"Vzz_1e21_V_per_m2": 5.85, "asymmetry": 0.06, "isotope": "61Ni", "quadrupole_coupling_size_MHz": 22.9, "highest_NQR_line_MHz": 11.5}, "Ga1": {"Vzz_1e21_V_per_m2": -3.1, "asymmetry": 0.91, "Vzz_axis": "along c (towards a neighbouring Ni)", "isotope": "69Ga", "quadrupole_coupling_size_MHz": 12.8, "highest_NQR_line_MHz": 7.24}, "Ga2": {"Vzz_1e21_V_per_m2": -3.33, "asymmetry": 0.83, "Vzz_axis": "towards a neighbouring Ni", "isotope": "69Ga", "quadrupole_coupling_size_MHz": 13.8, "highest_NQR_line_MHz": 7.64}}}, "ground_state": {"method": "r²SCAN", "program": "our DFT code", "energy_above_hull_meV_per_atom": 76, "magnetic_order": "none"}, "notes_on_the_results": {"notes": ["By Löwdin's projections, Ga1's p orbital along the axis of Vzz holds 0.83 electrons, and the two across it 0.79 each on average; Ga2's p orbital along the axis of Vzz holds 0.84 electrons, and the two across it 0.78 each on average. These counts move charge from anions to cations, so they compare only between sites with like neighbours, and to about 0.03 electron. In our tests an imbalance of under 0.2 electron followed the gradient poorly.", "At La1, La2 and Ni, a coarser mesh of k-points may change the gradient by up to a quarter, or by 0.04 × 10²¹ V/m² where it is small.", "Where the asymmetry is near 1, Vzz's sign and axis say little."]}, "run_times": {"this_property": ["Our DFT code, r²SCAN single point with electric field gradients, 2 runs (12 atoms): 22 s (360 k-points) and 58 s (768 k-points) on 16 vCPUs (Intel Xeon).", "Our DFT code, r²SCAN single point (12 atoms, 360 k-points): 43 s on 16 vCPUs (Intel Xeon).", "Together these used 33 vCPU-minutes."]}}